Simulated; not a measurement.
{"film": "amorphous Si₃N₄", "gas": "NH₃", "bond": "Si–N", "reaction": "Si–N + NH₃ → Si–NH₂ + H–N", "method": "Plane-wave PAW DFT in VASP 6.6.1, at Γ, in fixed periodic cells with one molecule and no spin. The learned potential PET-MAD, with D3(BJ), proposed paths from each bond's roomiest sides, chose the bonds that DFT repeats, and chose the optimiser's steps. r²SCAN+rVV10 converged every minimum and saddle on its own forces at 400 eV, and relaxed down both sides of each saddle. Vibrations, and the energies that an outcome or a doubt quotes, are also at those settings. The other energies are single points at those structures, at 600 eV and with harder PAW datasets for most non-metals, in r²SCAN+rVV10, r²SCAN, rev-vdW-DF2 and PBE0-D3(BJ), of which the last three may prefer other structures. The top and the products were also tried as a triplet and with opposed spins, in r²SCAN+rVV10.", "cells": "The film is modelled by 6 periodic cells, with no surface, which were chosen from 32 for a low energy, a wide gap and few dangling bonds. First learned NEP potentials quenched them from the melt at a median of about 20 K/ps and a chosen density, with springs against gas molecules, and the learned PET-MAD-S 1.6 annealed those. r²SCAN, in an earlier build of our DFT code, then aged each by keeping whichever of over 100 local disturbances lowered it, and r²SCAN+rVV10 relaxed it to zero stress. This record uses 3 of them, with their atoms relaxed again in VASP.", "atoms_in_a_cell": {"N": 64, "Si": 48}, "check_against_measurements": "These reactions missed our check against the literature, which is thin, and covers only H₂O and H₂ at Si–O, Ge–O, Si–Si and Si–N. With zero-point energies, r²SCAN+rVV10's lowest energies of reaction were 0.5 to 1.6 eV under four measured enthalpies, in silica, a sodium silicate and amorphous silicon, with one sign right. That mean error of 1.1 eV, or 530% of their size, misses both our first mark of 35% and the looser 0.3 eV that replaced it. Looking afterwards, we found each measured value between our lowest and typical ones, so these quickly made cells' most strained bonds are probably weaker than those that such measurements see. Only two of three measured orders were right, as H₂ came out harder to free from silicon than from its nitride. Two barriers met their mark of 25% on average, which says little: H₂'s release from silicon was 36% too high, and SiO₂'s typical barrier for H₂O matched a value that a model only extrapolates from the growth of cracks.", "known_errors": "In 14 such reactions of small molecules, all four functionals put the top too low against CCSD(T), by 0.16 to 0.23 eV on average (12 to 18%). So their agreement doesn't bound the error, and a rate may be 10³ to 10⁴ times too high at 25 °C, though tunnelling would raise the true one. Their energies of reaction were 0.03 to 0.05 eV off (4 to 8%). At 26 bonds in films, none of them a sulphide or selenide, our second DFT code agreed in r²SCAN+rVV10 to about 0.01 eV (1 to 2%). So did a 2×2×2 mesh, but for In₂O₃ and silicon's Si–Si, where it was 0.05 to 0.08 eV higher (3 to 13%). The search can miss the molecule's lowest pose near a bond, which leaves a barrier too low. The rest is by the learned potential. In a cell twice as wide, tops moved by 0.05 eV on average (3%) and products by 0.08 eV (13%), mostly down. The choice of random bonds leaves a typical value unsure by about 0.2 eV (11% of a top, and 27% of an energy of reaction), and a lowest value depends on these cells' few most strained bonds. In eight cases of silicon's compounds with no metal, a search with twice the effort moved no lowest or median top or energy of reaction by over 0.07 eV (7% of their mean size).", "definitions": "The molecule H–Y splits across one of the film's bonds M–X, to give M–Y and X–H. Here M is Si, X is N, and Y is the molecule's N. Energies over the free gas include the strain of making room in a cell of fixed volume, which a surface would spare, and which can outweigh the bonds' own energies in a dense film or for a large molecule. The molecule reacts alone, inside the film. A second molecule, a surface, a charge or a radical can lower the barrier greatly. Other reactions, as where H goes to an atom that isn't bonded to M, weren't searched, and may be easier or end lower. These products too may lie lower once they have moved further apart. The top is the path's highest saddle, and the barrier counts from the lowest minimum found before it, which is usually the intact molecule near the bond or bound to M. Its way through the film to that minimum isn't included, and may be the slower step. The potential also proposed other forms of the molecule and of the products near the path's two ends, and the ways between those and the path weren't followed. The energy of reaction is that of the products' lowest form found. Where the film relaxed lower once the gas was taken away, energies count from that. Rates are for one bond, by harmonic transition-state theory, with no tunnelling or back reaction. Only the molecule, M, X and X's own H vibrate, none more softly than 60 cm⁻¹. A prefactor goes with the barrier as given, and so holds the zero-point term. The rate at 1 bar is the rate once there times the chance that a molecule is there, in equilibrium with an ideal gas, and free energies have each gas at 1 bar. The film needn't last at these temperatures.", "search": "The cells have 581 such bonds. The potential searched 24 at random, and 24 more whose tops or products were their cell's lowest in a quicker look at the rest. At the random ones it found a saddle at 12, products that didn't last at 6, other bonds reacting too or instead at 5 and the molecule falling apart once it was put there at 1. Those counts aren't DFT's.", "summary_eV": {"the lowest top over the free gas": {"r²SCAN+rVV10": 0.58, "r²SCAN": 0.93, "rev-vdW-DF2": 0.63, "PBE0-D3(BJ)": 0.41, "note": "M and X stay bonded."}, "the barrier at the bond with the lowest top": {"r²SCAN+rVV10": 1.33, "r²SCAN": 1.32, "rev-vdW-DF2": 1.3, "PBE0-D3(BJ)": 1.32, "note": "M and X stay bonded."}, "the lowest energy of reaction": {"r²SCAN+rVV10": -0.29, "r²SCAN": 0.05, "rev-vdW-DF2": -0.18, "PBE0-D3(BJ)": -0.48, "note": "M and X stay bonded."}, "a typical top over the free gas": {"r²SCAN+rVV10": 2.69, "r²SCAN": 3.01, "rev-vdW-DF2": 2.72, "PBE0-D3(BJ)": 2.4, "note": "It's over 3 bonds. The potential found a path of this reaction's own at only 13 of 24 random bonds. M and X stay bonded at 2 of them. A doubt at one of them: The path's own end is only 0.13 eV under its top, so the way on to the products' lowest form may pass higher. A doubt at one of them: The path's stretches weren't all joined by saddles' own descents, so it may have a further hump. A doubt at one of them: The path's own end is only 0.16 eV under its top, so the way on to the products' lowest form may pass higher."}, "a typical barrier": {"r²SCAN+rVV10": 1.1, "r²SCAN": 1.1, "rev-vdW-DF2": 1.03, "PBE0-D3(BJ)": 1.1, "note": "It's over 3 bonds. The potential found a path of this reaction's own at only 13 of 24 random bonds. At 1 of them it counts from a minimum at which the reaction has already begun. M and X stay bonded at 2 of them. A doubt at one of them: The path's own end is only 0.13 eV under its top, so the way on to the products' lowest form may pass higher. A doubt at one of them: The path's stretches weren't all joined by saddles' own descents, so it may have a further hump. A doubt at one of them: The path's own end is only 0.16 eV under its top, so the way on to the products' lowest form may pass higher."}, "a typical energy of reaction": {"r²SCAN+rVV10": 1.83, "r²SCAN": 2.15, "rev-vdW-DF2": 1.88, "PBE0-D3(BJ)": 1.51, "note": "It's over 3 bonds. The potential found a path of this reaction's own at only 13 of 24 random bonds. M and X stay bonded at 2 of them."}}, "methods_agree_on": {"the sign of the lowest energy of reaction": false, "the sign of a typical energy of reaction": true, "the order of the bonds' tops": true, "the order of their energies of reaction": false}, "bonds": [{"cell": 1, "atoms_M_and_X": [96, 12], "chosen_for": "being typical", "outcome": "The path has 2 saddles. The barrier counts from another minimum of the molecule's, which lies 0.07 eV under the path's start. The molecule rests on another atom than M, and the barrier includes its move from there, where it may split more easily. The products' lowest form is 0.44 eV under the path's own end. M and X stay bonded in the products.", "over_the_free_gas_and_the_bare_film_eV": {"before the top": {"r²SCAN+rVV10": 1.63, "r²SCAN": 1.94, "rev-vdW-DF2": 1.82, "PBE0-D3(BJ)": 1.31}, "top": {"r²SCAN+rVV10": 3.06, "r²SCAN": 3.36, "rev-vdW-DF2": 3.13, "PBE0-D3(BJ)": 2.71}, "products": {"r²SCAN+rVV10": 2.5, "r²SCAN": 2.8, "rev-vdW-DF2": 2.57, "PBE0-D3(BJ)": 2.11}}, "barrier_eV": {"r²SCAN+rVV10": 1.43, "r²SCAN": 1.42, "rev-vdW-DF2": 1.31, "PBE0-D3(BJ)": 1.4}, "r²SCAN+rVV10": {"zero-point_energies_to_add_eV": {"before the top": 0.17, "top": 0.08, "products": 0.17}, "top's_imaginary_wavenumber_with_the_rest_of_the_film_held_per_cm": 441, "each_step's_start,_saddle_and_end_over_the_path's_start,_at_the_search's_settings,_eV": [[0.0, 1.36, 1.26], [1.26, 1.35, 1.23]], "bare_film": {"M's_neighbours_Å": "N 1.70, N 1.74, N 1.75, N 1.75", "X's_neighbours_Å": "Si 1.72, Si 1.74, Si 1.80", "angles_at_X_from_M_degrees": [118, 124], "distances_Å": {"M–X": 1.74}, "Bader_charges": {"M": 3.08, "X": -2.31}, "gap_at_Γ_eV": {"r²SCAN+rVV10": 3.42, "PBE0-D3(BJ)": 5.17}}, "before the top": {"distances_Å": {"M–X": 1.75, "M–Y": 4.92, "Y–H": 1.06, "X–H": 5.58}, "Bader_charges": {"M": 3.08, "X": -2.31, "Y": -1.5, "H": 0.51}, "Y's_neighbours_Å": "H 1.02, H 1.02, H 1.06, Si 1.84", "other_bonds_changed": {"made": {"Si–N(Y)": 1}}, "gap_at_Γ_eV": {"r²SCAN+rVV10": 3.33, "PBE0-D3(BJ)": 5.08}}, "top": {"distances_Å": {"M–X": 1.83, "M–Y": 2.72, "Y–H": 1.59, "X–H": 1.12}, "Bader_charges": {"M": 3.05, "X": -2.11, "Y": -1.6, "H": 0.49}, "other_bonds_changed": {"made": {"N–Si": 1, "Si–N(Y)": 1}}, "gap_at_Γ_eV": {"r²SCAN+rVV10": 3.1, "PBE0-D3(BJ)": 4.83}}, "products": {"distances_Å": {"M–X": 1.84, "M–Y": 1.98, "Y–H": 3.43, "X–H": 1.05}, "Bader_charges": {"M": 3.09, "X": -2.02, "Y": -1.66, "H": 0.46}, "Y's_neighbours_Å": "H 1.00, H 1.02, Si 1.80, Si 1.98", "other_bonds_changed": {"made": {"N–Si": 1, "Si–N(Y)": 1}}, "gap_at_Γ_eV": {"r²SCAN+rVV10": 2.81, "PBE0-D3(BJ)": 4.56}}, "atoms_about_M_at_the_top_Å": "Si(M) 0.00 0.00 0.00; N -0.93 -1.38 0.33; N 0.21 0.80 1.52; N -1.29 1.17 -0.34; N(X) 1.12 0.12 -1.44; H(H) 0.87 1.20 -1.50; H 0.76 2.27 0.36; Si -1.44 1.35 1.46; N(Y) 0.78 2.53 -0.62; Si 0.01 -2.57 1.06; N 1.52 -1.93 1.43; Si -2.60 -1.10 0.50; N -0.69 -1.86 -2.40; Si -0.83 2.78 -1.29; Si 0.64 -0.91 -3.02; Si 2.85 0.79 -1.37; H 1.25 3.41 -0.68; N -0.34 2.43 -3.11; N 3.37 2.27 -0.63; N 2.17 -1.55 -3.47; N -1.00 4.31 -0.54; N 3.34 0.87 -3.01; N 1.78 4.03 -2.36; Si 3.26 3.83 -1.43", "rates": {"25 °C": {"log10_prefactor_per_s": 14.3, "log10_rate_once_there_per_s": -9.8, "log10_rate_at_1_bar_per_s": -48.3, "its_range_over_the_methods": [-53.4, -42.5], "free_energy_of_reaction_eV": 3.15}, "400 °C": {"log10_prefactor_per_s": 13.6, "log10_rate_once_there_per_s": 2.9, "log10_rate_at_1_bar_per_s": -19.2, "its_range_over_the_methods": [-21.4, -16.6], "free_energy_of_reaction_eV": 3.83}, "900 °C": {"log10_prefactor_per_s": 13.5, "log10_rate_once_there_per_s": 7.3, "log10_rate_at_1_bar_per_s": -9.1, "its_range_over_the_methods": [-10.4, -7.6], "free_energy_of_reaction_eV": 4.72}}}, "doubts": ["Some of these results are doubtful; see the notes after them."], "notes_on_the_results": {"doubts": ["The path's own end is only 0.13 eV under its top, so the way on to the products' lowest form may pass higher."]}}, {"cell": 2, "atoms_M_and_X": [89, 15], "chosen_for": "being typical", "outcome": "The path has 2 saddles. The lowest minimum before its top is no longer the intact molecule.", "over_the_free_gas_and_the_bare_film_eV": {"before the top": {"r²SCAN+rVV10": 1.81, "r²SCAN": 2.14, "rev-vdW-DF2": 1.88, "PBE0-D3(BJ)": 1.52}, "top": {"r²SCAN+rVV10": 2.32, "r²SCAN": 2.63, "rev-vdW-DF2": 2.36, "PBE0-D3(BJ)": 2.04}, "products": {"r²SCAN+rVV10": 1.43, "r²SCAN": 1.74, "rev-vdW-DF2": 1.56, "PBE0-D3(BJ)": 1.09}}, "barrier_eV": {"r²SCAN+rVV10": 0.5, "r²SCAN": 0.5, "rev-vdW-DF2": 0.48, "PBE0-D3(BJ)": 0.52}, "r²SCAN+rVV10": {"zero-point_energies_to_add_eV": {"before the top": 0.21, "top": 0.07, "products": 0.23}, "top's_imaginary_wavenumber_with_the_rest_of_the_film_held_per_cm": 787, "each_step's_start,_saddle_and_end_over_the_path's_start,_at_the_search's_settings,_eV": [[0.0, 0.04, -0.22], [-0.1, 0.27, -0.6]], "bare_film": {"M's_neighbours_Å": "N 1.70, N 1.75, N 1.79, N 1.84", "X's_neighbours_Å": "Si 1.84, Si 1.84, Si 1.88", "angles_at_X_from_M_degrees": [102, 118], "distances_Å": {"M–X": 1.84}, "Bader_charges": {"M": 3.07, "X": -2.24}, "gap_at_Γ_eV": {"r²SCAN+rVV10": 3.53, "PBE0-D3(BJ)": 5.2}}, "before the top": {"distances_Å": {"M–X": 3.18, "M–Y": 1.78, "Y–H": 1.04, "X–H": 2.59}, "Bader_charges": {"M": 3.09, "X": -2.21, "Y": -1.57, "H": 0.5}, "Y's_neighbours_Å": "H 1.01, H 1.04, H 1.04, Si 1.78", "other_bonds_changed": {"made": {"N(X)–Si": 1}}, "gap_at_Γ_eV": {"r²SCAN+rVV10": 3.24, "PBE0-D3(BJ)": 4.89}}, "top": {"distances_Å": {"M–X": 3.19, "M–Y": 1.72, "Y–H": 1.42, "X–H": 1.15}, "Bader_charges": {"M": 3.09, "X": -2.07, "Y": -1.67, "H": 0.48}, "other_bonds_changed": {"made": {"N(X)–Si": 1}}, "gap_at_Γ_eV": {"r²SCAN+rVV10": 3.23, "PBE0-D3(BJ)": 4.9}}, "products": {"distances_Å": {"M–X": 3.38, "M–Y": 1.75, "Y–H": 2.39, "X–H": 1.04}, "Bader_charges": {"M": 3.1, "X": -1.89, "Y": -1.7, "H": 0.37}, "Y's_neighbours_Å": "H 1.01, H 1.03, Si 1.75, Si 2.04", "other_bonds_changed": {"made": {"N(X)–Si": 1, "Si–N(Y)": 1}}, "gap_at_Γ_eV": {"r²SCAN+rVV10": 3.32, "PBE0-D3(BJ)": 4.99}}, "atoms_about_M_at_the_top_Å": "Si(M) 0.00 0.00 0.00; N 0.98 0.31 -1.35; N(Y) 0.41 0.32 1.64; N -1.29 1.16 -0.15; N 0.15 -1.73 0.17; H -0.26 1.02 1.98; H 0.26 -0.50 2.21; H(H) 1.50 1.20 1.89; Si 1.83 -2.17 0.39; Si -1.12 -2.77 -0.22; N(X) 2.32 1.76 1.31; Si 3.04 0.10 1.21; N 2.36 -1.38 1.91; N -1.68 1.52 2.62; Si 1.30 3.34 1.28; N -1.15 -1.04 3.66; Si -1.24 0.64 3.98; N 0.29 3.48 2.67; N 0.41 0.55 4.61; N 4.34 2.21 -0.23; N 4.44 0.35 2.20; Si 3.98 2.97 1.39; N 2.72 4.21 1.46; N 4.08 2.72 3.16", "rates": {"25 °C": {"log10_prefactor_per_s": 15.2, "log10_rate_once_there_per_s": 6.7, "log10_rate_at_1_bar_per_s": -35.6, "its_range_over_the_methods": [-41.0, -30.9], "free_energy_of_reaction_eV": 2.13}, "400 °C": {"log10_prefactor_per_s": 14.2, "log10_rate_once_there_per_s": 10.4, "log10_rate_at_1_bar_per_s": -13.6, "its_range_over_the_methods": [-16.0, -11.6], "free_energy_of_reaction_eV": 2.85}, "900 °C": {"log10_prefactor_per_s": 13.9, "log10_rate_once_there_per_s": 11.7, "log10_rate_at_1_bar_per_s": -6.0, "its_range_over_the_methods": [-7.4, -4.8], "free_energy_of_reaction_eV": 3.78}}}, "doubts": ["Some of these results are doubtful; see the notes after them."], "notes_on_the_results": {"doubts": ["The path's stretches weren't all joined by saddles' own descents, so it may have a further hump."]}}, {"cell": 3, "atoms_M_and_X": [82, 48], "chosen_for": "being typical", "outcome": "The path has one saddle. The barrier counts from another minimum of the molecule's, which lies 0.45 eV under the path's start. The molecule rests on another atom than M, and the barrier includes its move from there, where it may split more easily. The products' lowest form is 0.95 eV under the path's own end. M and X stay bonded in the products.", "over_the_free_gas_and_the_bare_film_eV": {"before the top": {"r²SCAN+rVV10": 1.31, "r²SCAN": 1.65, "rev-vdW-DF2": 1.38, "PBE0-D3(BJ)": 1.05}, "top": {"r²SCAN+rVV10": 2.68, "r²SCAN": 3.03, "rev-vdW-DF2": 2.66, "PBE0-D3(BJ)": 2.43}, "products": {"r²SCAN+rVV10": 1.57, "r²SCAN": 1.93, "rev-vdW-DF2": 1.5, "PBE0-D3(BJ)": 1.33}}, "barrier_eV": {"r²SCAN+rVV10": 1.37, "r²SCAN": 1.38, "rev-vdW-DF2": 1.28, "PBE0-D3(BJ)": 1.39}, "r²SCAN+rVV10": {"zero-point_energies_to_add_eV": {"before the top": 0.2, "top": 0.06, "products": 0.16}, "top's_imaginary_wavenumber_with_the_rest_of_the_film_held_per_cm": 940, "bare_film": {"M's_neighbours_Å": "N 1.70, N 1.72, N 1.73, N 1.74", "X's_neighbours_Å": "Si 1.74, Si 1.76, Si 1.79", "angles_at_X_from_M_degrees": [109, 130], "distances_Å": {"M–X": 1.74}, "Bader_charges": {"M": 3.1, "X": -2.32}, "gap_at_Γ_eV": {"r²SCAN+rVV10": 3.24, "PBE0-D3(BJ)": 4.89}}, "before the top": {"distances_Å": {"M–X": 1.75, "M–Y": 2.99, "Y–H": 1.02, "X–H": 3.04}, "Bader_charges": {"M": 3.09, "X": -2.29, "Y": -1.48, "H": 0.44}, "Y's_neighbours_Å": "H 1.02, H 1.02, H 1.04, Si 1.88", "other_bonds_changed": {"made": {"Si–N(Y)": 1}}, "gap_at_Γ_eV": {"r²SCAN+rVV10": 3.18, "PBE0-D3(BJ)": 4.83}}, "top": {"distances_Å": {"M–X": 1.92, "M–Y": 1.85, "Y–H": 1.36, "X–H": 1.19}, "Bader_charges": {"M": 3.1, "X": -2.16, "Y": -1.62, "H": 0.49}, "gap_at_Γ_eV": {"r²SCAN+rVV10": 3.27, "PBE0-D3(BJ)": 4.92}}, "products": {"distances_Å": {"M–X": 1.88, "M–Y": 1.95, "Y–H": 3.47, "X–H": 1.05}, "Bader_charges": {"M": 3.1, "X": -2.07, "Y": -1.62, "H": 0.47}, "Y's_neighbours_Å": "H 1.03, H 1.03, Si 1.95, Si 2.01", "other_bonds_changed": {"made": {"Si–N(Y)": 1}}, "gap_at_Γ_eV": {"r²SCAN+rVV10": 3.29, "PBE0-D3(BJ)": 4.94}}, "atoms_about_M_at_the_top_Å": "Si(M) 0.00 0.00 0.00; N -1.32 1.00 -0.54; N 0.02 -1.05 -1.42; N -0.96 -1.01 1.18; N(Y) 1.47 0.91 -0.66; N(X) 1.18 0.29 1.48; H(H) 1.91 0.51 0.57; H 1.57 1.89 -0.43; H 1.70 0.85 -1.63; Si 0.79 -2.44 -0.90; Si -2.58 -0.86 0.77; Si -0.93 1.95 -1.84; Si -2.01 1.90 0.73; Si 0.82 1.93 1.99; N -0.65 2.56 1.40; N 2.39 -2.01 -0.59; N 0.13 1.25 -2.96; Si 2.04 -0.71 2.66; N -0.23 3.32 -1.19; N 1.81 3.08 1.04; Si 3.31 -1.07 -1.70; N 0.89 -1.78 3.36; N 3.23 0.42 -2.55; N 3.16 -1.88 2.07; N 2.83 0.69 3.32; N 3.38 3.05 -1.23", "rates": {"25 °C": {"log10_prefactor_per_s": 15.1, "log10_rate_once_there_per_s": -8.0, "log10_rate_at_1_bar_per_s": -41.6, "its_range_over_the_methods": [-47.4, -37.4], "free_energy_of_reaction_eV": 2.2}, "400 °C": {"log10_prefactor_per_s": 14.1, "log10_rate_once_there_per_s": 3.9, "log10_rate_at_1_bar_per_s": -16.2, "its_range_over_the_methods": [-18.7, -14.3], "free_energy_of_reaction_eV": 2.88}, "900 °C": {"log10_prefactor_per_s": 13.9, "log10_rate_once_there_per_s": 8.0, "log10_rate_at_1_bar_per_s": -7.3, "its_range_over_the_methods": [-8.8, -6.3], "free_energy_of_reaction_eV": 3.75}}}, "doubts": ["Some of these results are doubtful; see the notes after them."], "notes_on_the_results": {"doubts": ["The path's own end is only 0.16 eV under its top, so the way on to the products' lowest form may pass higher."]}}, {"cell": 3, "atoms_M_and_X": [92, 35], "chosen_for": "a low top", "outcome": "The path has one saddle. The barrier counts from another minimum of the molecule's, which lies 0.86 eV under the path's start. The molecule rests on another atom than M, and the barrier includes its move from there, where it may split more easily. The products' lowest form is 0.17 eV under the path's own end. M and X stay bonded in the products.", "over_the_free_gas_and_the_bare_film_eV": {"before the top": {"r²SCAN+rVV10": -0.74, "r²SCAN": -0.4, "rev-vdW-DF2": -0.67, "PBE0-D3(BJ)": -0.92}, "top": {"r²SCAN+rVV10": 0.91, "r²SCAN": 1.26, "rev-vdW-DF2": 0.94, "PBE0-D3(BJ)": 0.78}, "products": {"r²SCAN+rVV10": 0.47, "r²SCAN": 0.81, "rev-vdW-DF2": 0.53, "PBE0-D3(BJ)": 0.24}}, "barrier_eV": {"r²SCAN+rVV10": 1.65, "r²SCAN": 1.66, "rev-vdW-DF2": 1.6, "PBE0-D3(BJ)": 1.7}, "r²SCAN+rVV10": {"zero-point_energies_to_add_eV": {"before the top": 0.13, "top": 0.04, "products": 0.15}, "top's_imaginary_wavenumber_with_the_rest_of_the_film_held_per_cm": 252, "bare_film": {"M's_neighbours_Å": "N 1.71, N 1.77, N 1.78, N 1.80", "X's_neighbours_Å": "Si 1.74, Si 1.78, Si 1.80", "angles_at_X_from_M_degrees": [114, 115], "distances_Å": {"M–X": 1.8}, "Bader_charges": {"M": 3.08, "X": -2.29}, "gap_at_Γ_eV": {"r²SCAN+rVV10": 3.24, "PBE0-D3(BJ)": 4.89}}, "before the top": {"distances_Å": {"M–X": 1.82, "M–Y": 3.52, "Y–H": 1.02, "X–H": 3.09}, "Bader_charges": {"M": 3.07, "X": -2.29, "Y": -1.5, "H": 0.42}, "Y's_neighbours_Å": "H 1.02, H 1.04, H 1.07, Si 1.90", "other_bonds_changed": {"made": {"Si–N(Y)": 1}}, "gap_at_Γ_eV": {"r²SCAN+rVV10": 3.33, "PBE0-D3(BJ)": 5.05}}, "top": {"distances_Å": {"M–X": 1.95, "M–Y": 2.66, "Y–H": 1.54, "X–H": 1.15}, "Bader_charges": {"M": 3.06, "X": -2.12, "Y": -1.54, "H": 0.5}, "other_bonds_changed": {"made": {"Si–N(Y)": 1}}, "gap_at_Γ_eV": {"r²SCAN+rVV10": 3.36, "PBE0-D3(BJ)": 5.01}}, "products": {"distances_Å": {"M–X": 2.01, "M–Y": 1.89, "Y–H": 3.54, "X–H": 1.03}, "Bader_charges": {"M": 3.06, "X": -2.02, "Y": -1.7, "H": 0.46}, "Y's_neighbours_Å": "H 1.02, H 1.05, Si 1.89, Si 1.93", "other_bonds_changed": {"made": {"Si–N(Y)": 1}}, "gap_at_Γ_eV": {"r²SCAN+rVV10": 3.42, "PBE0-D3(BJ)": 5.09}}, "atoms_about_M_at_the_top_Å": "Si(M) 0.00 0.00 0.00; N -1.06 1.21 -0.56; N 1.63 0.31 -0.53; N -0.12 0.03 1.74; N(X) -0.99 -1.56 -0.62; H(H) -0.70 -1.13 -1.64; N(Y) 0.30 -0.46 -2.60; Si 1.34 -0.55 2.46; Si -2.45 1.42 0.49; Si 1.70 0.71 -2.27; Si -0.83 2.20 -1.95; Si -0.01 -3.06 -0.78; Si -2.82 -1.34 -0.51; H 0.68 -1.41 -2.76; N -3.14 -0.17 0.80; H -0.34 -0.20 -3.34; N 0.63 -3.36 0.85; N 0.62 2.04 -2.82; N 1.27 -2.88 -1.77; N -3.25 -0.42 -1.89; N 3.01 -0.29 -2.85; N -2.43 -2.61 -3.13; N 1.72 0.10 -4.96", "rates": {"25 °C": {"log10_prefactor_per_s": 14.2, "log10_rate_once_there_per_s": -13.7, "log10_rate_at_1_bar_per_s": -13.8, "its_range_over_the_methods": [-17.4, -12.9], "free_energy_of_reaction_eV": 1.1}, "400 °C": {"log10_prefactor_per_s": 13.5, "log10_rate_once_there_per_s": 1.1, "log10_rate_at_1_bar_per_s": -2.8, "its_range_over_the_methods": [-5.5, -1.9], "free_energy_of_reaction_eV": 1.79}, "900 °C": {"log10_prefactor_per_s": 13.3, "log10_rate_once_there_per_s": 6.2, "log10_rate_at_1_bar_per_s": 0.2, "its_range_over_the_methods": [-1.3, 0.8], "free_energy_of_reaction_eV": 2.68}}}}, {"cell": 3, "atoms_M_and_X": [100, 28], "chosen_for": "a low top and low products", "outcome": "The path has one saddle. M and X stay bonded in the products.", "over_the_free_gas_and_the_bare_film_eV": {"before the top": {"r²SCAN+rVV10": -0.74, "r²SCAN": -0.39, "rev-vdW-DF2": -0.67, "PBE0-D3(BJ)": -0.92}, "top": {"r²SCAN+rVV10": 0.58, "r²SCAN": 0.93, "rev-vdW-DF2": 0.63, "PBE0-D3(BJ)": 0.41}, "products": {"r²SCAN+rVV10": -0.29, "r²SCAN": 0.05, "rev-vdW-DF2": -0.18, "PBE0-D3(BJ)": -0.48}}, "barrier_eV": {"r²SCAN+rVV10": 1.33, "r²SCAN": 1.32, "rev-vdW-DF2": 1.3, "PBE0-D3(BJ)": 1.32}, "r²SCAN+rVV10": {"zero-point_energies_to_add_eV": {"before the top": 0.13, "top": 0.0, "products": 0.16}, "top's_imaginary_wavenumber_with_the_rest_of_the_film_held_per_cm": 1416, "bare_film": {"M's_neighbours_Å": "N 1.65, N 1.72, N 1.72, N 1.88", "X's_neighbours_Å": "Si 1.65, Si 1.72, Si 1.78", "angles_at_X_from_M_degrees": [118, 132], "distances_Å": {"M–X": 1.65}, "Bader_charges": {"M": 3.07, "X": -2.32}, "gap_at_Γ_eV": {"r²SCAN+rVV10": 3.24, "PBE0-D3(BJ)": 4.89}}, "before the top": {"distances_Å": {"M–X": 1.69, "M–Y": 1.9, "Y–H": 1.02, "X–H": 2.65}, "Bader_charges": {"M": 3.1, "X": -2.32, "Y": -1.5, "H": 0.42}, "Y's_neighbours_Å": "H 1.02, H 1.04, H 1.07, Si 1.90", "gap_at_Γ_eV": {"r²SCAN+rVV10": 3.33, "PBE0-D3(BJ)": 5.06}}, "top": {"distances_Å": {"M–X": 1.76, "M–Y": 1.84, "Y–H": 1.31, "X–H": 1.26}, "Bader_charges": {"M": 3.1, "X": -2.2, "Y": -1.58, "H": 0.48}, "gap_at_Γ_eV": {"r²SCAN+rVV10": 3.48, "PBE0-D3(BJ)": 5.16}}, "products": {"distances_Å": {"M–X": 1.78, "M–Y": 1.73, "Y–H": 2.24, "X–H": 1.02}, "Bader_charges": {"M": 3.1, "X": -2.04, "Y": -1.66, "H": 0.42}, "Y's_neighbours_Å": "H 1.02, H 1.03, Si 1.73", "gap_at_Γ_eV": {"r²SCAN+rVV10": 3.39, "PBE0-D3(BJ)": 5.07}}, "atoms_about_M_at_the_top_Å": "Si(M) 0.00 0.00 0.00; N(X) 1.49 0.87 0.35; N -1.29 -1.21 -0.06; N 0.84 -0.75 -1.39; N(Y) -0.04 0.01 1.84; H(H) 0.83 0.89 1.44; N -1.28 1.32 -0.65; H 0.48 -0.79 2.28; H -0.96 0.00 2.29; Si -2.43 -0.15 -0.62; Si -0.62 -2.74 -0.30; Si 1.93 -1.90 -0.86; Si 1.17 0.16 -2.75; Si 3.01 0.15 0.84; Si 2.39 2.03 -0.62; N 1.88 1.56 -2.21; N 3.25 -1.47 0.20; N 0.42 2.71 2.53; N 2.77 0.59 2.48; N 1.78 3.41 0.27; Si 1.76 1.81 3.23; N 3.93 1.34 -0.04; N 1.02 -2.07 3.53", "rates": {"25 °C": {"log10_prefactor_per_s": 14.9, "log10_rate_once_there_per_s": -7.5, "log10_rate_at_1_bar_per_s": -7.5, "its_range_over_the_methods": [-10.8, -7.0], "free_energy_of_reaction_eV": 0.33}, "400 °C": {"log10_prefactor_per_s": 13.9, "log10_rate_once_there_per_s": 4.0, "log10_rate_at_1_bar_per_s": 0.2, "its_range_over_the_methods": [-2.4, 1.5], "free_energy_of_reaction_eV": 0.99}, "900 °C": {"log10_prefactor_per_s": 13.7, "log10_rate_once_there_per_s": 8.0, "log10_rate_at_1_bar_per_s": 2.1, "its_range_over_the_methods": [0.6, 2.9], "free_energy_of_reaction_eV": 1.84}}}}], "run_times": ["r²SCAN+rVV10 relaxation of the film alone, in VASP, 3 runs (112 atoms): 123 to 144 s each on 16 vCPUs (AMD EPYC).", "a search for the reaction's paths with the learned potential PET-MAD and D3(BJ), 3 runs (116 atoms): 6,661 to 7,246 s each on 8 vCPUs (AMD EPYC).", "r²SCAN+rVV10 search for the saddle and its two sides, in VASP, with the learned potential PET-MAD choosing the steps, 5 runs (116 atoms): 794 to 2,479 s each on 16 vCPUs (AMD EPYC).", "r²SCAN+rVV10 relaxation of the products, in VASP, with the learned potential PET-MAD choosing the steps, 5 runs (116 atoms): 135 to 294 s each on 16 vCPUs (AMD EPYC, Intel Xeon).", "single points in r²SCAN+rVV10, then rev-vdW-DF2, then r²SCAN, then PBE0-D3(BJ), in VASP, 19 runs (4 to 116 atoms): 165 to 1,955 s each on 16 vCPUs (AMD EPYC, Intel Xeon).", "r²SCAN+rVV10 vibrations of the reacting atoms, by finite differences, in VASP, 20 runs (112 to 116 atoms): 394 to 1,731 s each on 16 vCPUs (AMD EPYC, Intel Xeon).", "r²SCAN+rVV10 single points with no spin, opposed spins and as a triplet, in VASP, 10 runs (116 atoms): 354 to 819 s each on 16 vCPUs (AMD EPYC, Intel Xeon).", "r²SCAN+rVV10 relaxation of the film once the gas is taken out, in VASP, with the learned potential PET-MAD choosing the steps, 5 runs (112 atoms): 193 to 496 s each on 16 vCPUs (AMD EPYC).", "r²SCAN+rVV10 relaxation and vibrations of the free gas, in VASP (4 atoms): 650 s on 16 vCPUs (Intel Xeon)."]}